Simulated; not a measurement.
{"formula": "Cs2KBi2Br9", "space_group": "P-3m1", "property": "band gap", "method": {"name": "HSE06, without phonons or spin–orbit coupling, but for the values that name the coupling", "program": "dft", "known_error": "In our tests on 56 compounds of Tl, Pb or Bi, HSE06 without spin–orbit coupling missed the measured gap by 0.5 eV on average, and was usually too wide."}, "notes": ["HSE06's band edges were sought on its k-mesh, at points where the ground state's bands lie at or near their edges, and where its own levels pointed to a narrower gap. So a place that symmetry doesn't fix is usually taken from those bands, and is only rough.", "The change that spin–orbit coupling makes to the gap is from HSE06 made self-consistent with it.", "In our tests on 16 gaps under 4 eV, HSE06 with the coupling was 0.2 eV narrower than measured on average, and it can be 1 eV narrower in an ionic crystal.", "Coordinates of k are in the reciprocal axes of the conventional cell."], "values": {"band_gap_eV": 3.11, "gap_type": "indirect", "valence_top_at": "near k = (0.11, 0.11, 0)", "conduction_bottom_at": "Γ", "least_direct_gap_eV": 3.15, "least_direct_gap_at": "Γ", "band_gap_with_spin_orbit_eV": 2.24, "least_direct_gap_with_spin_orbit_eV": 2.42}, "structure": {"cell": {"a": 7.851, "c": 9.796}, "sites": [["Cs", "2d", "1/3", "2/3", 0.3365], ["K", "1a", 0, 0, 0], ["Bi", "2d", "1/3", "2/3", 0.8068], ["Br", "3e", 0.5, 0, 0], ["Br", "6i", 0.1621, 0.8379, 0.6611]], "relaxed_in": "r²SCAN+rVV10", "starting_structure": "a calculated one, made by putting other elements into a structure from the Materials Project or the Crystallography Open Database and relaxing it with the learned potential PET-OMat"}, "ground_state": {"method": "r²SCAN+rVV10", "program": "dft", "energy_above_hull_meV_per_atom": 28, "band_gap_eV": 2.74, "band_gap_with_spin_orbit_eV": 1.91, "magnetic_order": "none"}, "notes_on_the_results": {"notes": ["At their nearest, the two edges' k-points lie 0.18 Å⁻¹ apart."]}, "run_times": {"this_property": ["HSE06 single point with band energies, 2 runs (14 atoms): 24 s (9 k-points, bands at 3 k-points) and 26 s (18 k-points, bands at 4 k-points) on 16 vCPUs.", "HSE06+SOC single point with band energies (14 atoms, 9 k-points, bands at 3 k-points): 78 s on 32 vCPUs (AMD EPYC).", "Together these used 55 vCPU-minutes."]}}